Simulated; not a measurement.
{"formula": "MnFeI4", "space_group": "P-42c", "property": "orbital make-up of the electronic states", "method": {"name": "r²SCAN+U+rVV10 (U = 1.7 eV on Mn and 2.5 eV on Fe), with Löwdin's projections of the states", "program": "our DFT code", "known_error": "In our tests on eleven compounds of Cr to Ni, VASP's U, which acts on other orbitals than our DFT code's, gave the d states 1 to 9 points more of the valence edge, in one made the lowest empty state another band's, and moved the d states' centre up by up to 0.4 eV and the anion's p down by up to 0.6 in the five where those were compared, while another choice of orbitals often changes a share by 10 to 60% of itself."}, "notes": ["Our DFT code projects the states on free atoms' orbitals, made orthogonal by Löwdin's method, and our own script averages over energy, so counts and shares are approximate.", "A shell's centre is the mean energy of the middle 80% of its filled states, over all its element's atoms, and its marks are the means around their 10% and 90% points. Its count includes its share of the bonds, so a formally empty shell has one too.", "Energies are from the valence-band top, and states are counted down to −12 eV, or −17 for I 5p. A shell may have gaps between its marks, so its centre is a mean and needn't be a level. Weight in a distant band can pull a mark far out, and the centre too.", "The U lowers the filled states of the shell that it acts on and raises the empty ones, so these figures depend on its size.", "The shares of the highest filled and the lowest empty state are means over any states that are degenerate with them. Those within 0.3 eV can differ, since a flatter band nearby can outweigh that state.", "The rest of the states lies in shells that aren't named, such as most elements' outer s, or in no orbital, as between the atoms. Most metals' empty p shells aren't projected on, so their neighbours' counts and shares take in part of that weight.", "These states are calculated without spin–orbit coupling, which would split I 5p.", "The remaining notes are on the crystal's structure and ground state.", "In our tests on five chlorides and bromides, the gap in r²SCAN with a U was up to 1.5 eV too narrow.", "r²SCAN+U+rVV10 can choose the wrong magnetic order, or give one to a crystal that really has none."], "caution": "The crystal's structure or ground state is in some doubt; see the notes after the results.", "values": {"filled_shells": {"Mn 3d": {"electrons_per_atom": 5.2, "centre_eV": -3.9, "lower_mark_eV": -4.3, "upper_mark_eV": -1.7}, "Fe 3d": {"electrons_per_atom": 6.3, "centre_eV": -4.19, "lower_mark_eV": -5.4, "upper_mark_eV": -1.1}, "I 5p": {"electrons_per_atom": 5.5, "centre_eV": -1.88, "lower_mark_eV": -3.7, "upper_mark_eV": -0.7}}, "shares_within_0.3_eV_of_the_valence_band_top_percent": {"I 5p": 61, "Fe 3d": 33, "Mn 3d": 5, "the rest": 2}, "shares_within_0.3_eV_of_the_conduction_band_bottom_percent": {"Fe 3d": 89, "I 5p": 6, "the rest": 5}, "shares_of_the_highest_filled_state_percent": {"I 5p": 61, "Fe 3d": 32, "Mn 3d": 5, "the rest": 1}, "shares_of_the_lowest_empty_state_percent": {"Fe 3d": 90, "I 5p": 3, "the rest": 6}, "other_spins_edge_below_the_valence_band_top_eV": 0.4, "other_spins_edge_above_the_conduction_band_bottom_eV": 0.68, "top_and_bottom_have_opposite_spins": false}, "structure": {"cell": {"a": 6.151, "c": 12.048}, "sites": [["Mn", "2b", 0.5, 0, 0.25], ["Fe", "2e", 0, 0, 0], ["I", "8n", 0.2624, 0.245, 0.6235]], "relaxed_in": "r²SCAN+U+rVV10 (U = 1.7 eV on Mn and 2.5 eV on Fe)", "starting_structure": "a calculated one from the Alexandria database"}, "ground_state": {"method": "r²SCAN+U+rVV10", "program": "our DFT code", "energy_above_hull_meV_per_atom": 54, "magnetic_order": "ferrimagnetic"}, "notes_on_the_results": {"notes": ["The remaining notes are on the crystal's structure and ground state.", "The electrons with a U may settle in several states, and this is the lowest that a search found in this cell."]}, "run_times": {"this_property": ["Our DFT code, r²SCAN+U+rVV10 single point with density of states (12 atoms, 48 k-points, 405-point k-mesh for the density of states, spin-polarised): 87 s on 16 vCPUs (Intel Xeon)."]}}